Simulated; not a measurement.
{"material": "amorphous SiO₂/largely crystalline HfO₂ with an oxide layer of 75% Mg and 25% Ca", "family": "dipole layers between amorphous silica and largely crystalline hafnia", "design": {"dopant": "Mg", "codopant": "Ca", "share": 25}, "added_cations_1e14_per_cm2": {"Ca": 1.81, "Mg": 5.44}, "method": "Learned potentials made this structure. NEP89 quenched the two films, and PET-MAD relaxed them, and then, with every mass set to 25 u, melted the middle of the stack at 5000 K, held it at 3200 K for 4.5 ps, cooled it to 1400 K in 9 ps and then to 100 K, and relaxed it. r²SCAN at 500 eV (PAW, Γ point, dipole correction) then relaxed it for up to 12 steps, towards 0.12 eV/Å. Atoms tagged 0 stayed where the potentials put them, and those tagged 2 moved as one body. The undoped stacks' and crystalline oxides' values were calculated beforehand in the DFT code, with the same PAW files. A threshold shift is the vacuum step of a blank, which is the same stack with a layer of HfO₂, less this stack's.", "check_against_measurements": "This method missed its check: for six elements, differences between mean shifts were 0.32 V off, where 0.25 was allowed and predicting no change gives 0.44. That supports a large change's direction, and not its size. The other quantities are unchecked. No measured shift was compared for Ca.", "limits": "There is no silicon channel, gate metal or fixed charge, and the layer was put at the interface by hand. The potentials have no explicit long-range electrostatics. PET-MAD's energies favour large dipoles more than r²SCAN's do, so it probably exaggerates differences between layers. The slab's free faces can set its gap. The melt's height is fixed by an assumed volume for each oxide, which the added thickness mostly repeats.", "note": "This is one small glass. Its step scatters from glass to glass by 0.6 to 1.2 V, depending on the layer, so only the mean of many is a prediction. A state's shares are as the DFT code divides it among the atoms, and another division would give other shares.", "zero_of_the_shifts": "The blank only adds HfO₂ to HfO₂, which should shift nothing, yet its vacuum step lies 0.26 ± 0.05 V from that of the stack with no layer, for an unknown cause. So the zero of these shifts is unsure by about that much, and those from the blank were mostly more negative than the measured ones.", "threshold_shift_of_all_cells_V": {"mean": -0.391, "standard_error": 0.074, "cells": 128, "mean_from_the_stack_with_no_layer": -0.126}, "r2SCAN": {"vacuum_step_hafnia_less_silica_eV": -1.984, "slab_gap_eV": 3.755, "highest_filled_state_shares": {"Si": 0.04, "O": 0.95, "Hf": 0.0, "Ca": 0.0, "Mg": 0.01}, "lowest_empty_state_shares": {"Si": 0.0, "O": 0.39, "Hf": 0.6, "Ca": 0.0, "Mg": 0.0}, "threshold_shift_V": 0.201, "largest_force_left_eV_per_angstrom": 0.07, "dopants": {"Ca": {"effective_coordination_number": 5.05, "oxygen_bond_angstrom": 2.357, "share_of_its_oxygens_on_Si": 0.18, "share_of_its_oxygens_on_Hf": 0.82}, "Mg": {"effective_coordination_number": 4.46, "oxygen_bond_angstrom": 2.028, "share_of_its_oxygens_on_Si": 0.59, "share_of_its_oxygens_on_Hf": 0.55}}, "Si_O_Si_bridges": 42, "oxygens_on_one_Si": 12, "O_O_bonds": 0}, "structure_from_the_learned_potentials": {"cell_angstrom": [10.5, 10.5, 28.0], "elements": "Si Si Si O O Si O Si O O O O O Si O Si O Si O O O Si O O Si O O O O O Si Si Si O Si Si O Si O O O O Si O Si O O O O O Si Si O O O Si Si O O O Si O O Si O O O O O O O O O O Hf O Hf Hf Hf O O Hf O O O O O O Hf Hf O Hf Hf O O Hf Hf O O Hf Hf Hf O O O Hf O Hf O Hf Hf O O O O O Hf O O Hf O O O O O O O O O O Hf O O O O O Hf O O Hf O O O Hf O Ca O Mg Mg Mg O Mg Ca O Mg O O O Mg O", "tags": "0111111110000101010111011111001000110011111001111100000000010000100101112111222211211221122121221212212121112212111211221111212112112221212222211111111111111111", "positions_angstrom": [[6.223, 4.49, 6.63], [6.222, 4.449, 9.696], [9.164, 2.131, 10.913], [3.275, 3.133, 12.61], [5.817, 6.596, 13.863], [1.517, 5.581, 10.784], [0.888, 5.104, 9.364], [10.159, 10.465, 12.47], [0.647, 5.083, 12.073], [4.187, 0.811, 5.98], [7.568, 8.087, 6.082], [6.368, 3.982, 8.158], [7.666, 4.291, 5.883], [4.733, 5.378, 13.827], [9.73, 7.758, 7.563], [4.604, 9.892, 14.094], [4.166, 2.169, 8.174], [7.069, 0.47, 12.724], [9.373, 4.705, 7.817], [10.248, 0.982, 11.213], [4.082, 9.329, 12.685], [3.92, 9.618, 11.107], [4.89, 8.663, 6.435], [8.767, 2.885, 12.262], [7.194, 6.98, 12.923], [5.417, 5.889, 9.774], [6.788, 7.502, 11.412], [6.961, 10.431, 11.13], [3.679, 10.112, 8.274], [10.27, 10.38, 7.29], [7.44, 0.155, 9.527], [9.988, 9.17, 8.304], [6.169, 7.696, 6.891], [6.127, 0.39, 8.455], [5.865, 7.408, 10.01], [4.085, 3.977, 11.478], [9.416, 6.224, 5.533], [9.2, 7.764, 6.028], [9.962, 3.336, 10.212], [3.027, 5.032, 10.874], [3.272, 6.072, 13.831], [10.469, 9.041, 11.676], [1.156, 8.732, 10.551], [8.571, 9.499, 8.981], [10.389, 3.931, 8.83], [4.616, 8.392, 10.327], [8.182, 1.592, 9.725], [7.614, 4.581, 10.391], [1.549, 7.193, 10.736], [8.177, 5.709, 12.821], [9.216, 4.729, 6.187], [3.746, 9.859, 6.653], [6.428, 7.874, 8.514], [5.076, 3.48, 6.025], [2.205, 9.547, 6.113], [0.645, 10.102, 5.957], [0.906, 2.618, 6.288], [0.977, 9.071, 8.924], [0.717, 1.18, 5.485], [5.097, 3.394, 10.36], [3.995, 2.358, 6.554], [5.842, 6.102, 6.592], [2.51, 2.918, 6.162], [4.596, 0.791, 8.936], [4.416, 0.581, 10.54], [0.59, 2.769, 7.908], [10.373, 3.712, 5.611], [2.339, 9.71, 10.949], [10.183, 8.895, 5.262], [8.638, 0.116, 13.099], [6.463, 1.947, 13.123], [5.221, 4.723, 12.432], [9.826, 4.401, 20.916], [6.27, 5.928, 16.874], [0.916, 4.446, 16.89], [7.827, 7.873, 14.143], [1.077, 0.266, 21.209], [6.326, 8.175, 22.306], [2.822, 2.928, 22.308], [6.326, 9.649, 20.916], [4.534, 0.423, 19.075], [9.813, 1.909, 18.524], [6.325, 1.676, 20.723], [0.989, 0.448, 19.068], [4.598, 5.697, 19.05], [4.574, 1.632, 22.681], [1.076, 1.637, 22.681], [8.213, 0.596, 18.784], [6.325, 1.939, 18.449], [9.826, 2.93, 22.308], [2.827, 9.651, 20.922], [9.957, 6.982, 18.639], [6.323, 2.927, 22.308], [1.347, 2.971, 18.283], [1.076, 6.885, 22.682], [9.829, 8.179, 22.31], [4.659, 9.638, 17.423], [2.826, 1.679, 20.723], [6.042, 0.566, 16.985], [4.575, 0.265, 21.208], [4.573, 5.513, 21.201], [1.003, 9.445, 17.43], [6.329, 6.925, 20.719], [8.174, 4.526, 15.157], [8.072, 1.632, 22.679], [1.612, 1.09, 15.238], [9.822, 5.816, 17.001], [2.844, 1.714, 18.636], [8.077, 6.882, 22.675], [1.075, 5.518, 21.205], [6.175, 6.973, 18.601], [1.072, 4.079, 22.734], [9.76, 3.257, 16.964], [2.864, 5.698, 16.922], [4.354, 2.911, 18.272], [4.574, 4.073, 22.729], [2.421, 7.108, 15.426], [1.086, 5.623, 18.945], [9.832, 1.681, 20.724], [2.826, 8.177, 22.308], [2.878, 8.302, 17.132], [1.64, 3.037, 15.278], [2.727, 0.406, 16.978], [1.068, 5.612, 15.081], [8.074, 4.074, 22.73], [8.053, 6.066, 18.981], [9.828, 9.651, 20.921], [9.602, 8.627, 17.579], [8.126, 3.112, 18.832], [6.325, 4.398, 20.916], [2.88, 6.923, 18.655], [4.566, 8.233, 18.903], [4.577, 6.88, 22.675], [2.824, 6.928, 20.721], [9.836, 6.931, 20.722], [6.458, 3.246, 16.96], [8.074, 5.513, 21.204], [4.514, 8.766, 15.28], [2.822, 4.401, 20.919], [8.075, 0.263, 21.208], [4.578, 9.322, 22.733], [8.074, 9.323, 22.734], [1.078, 9.327, 22.738], [8.023, 4.457, 17.107], [6.469, 8.508, 17.233], [8.105, 10.065, 16.719], [1.175, 8.13, 18.958], [4.814, 4.429, 16.996], [6.319, 7.537, 15.511], [9.171, 4.743, 11.493], [0.706, 0.382, 13.633], [1.835, 4.38, 13.615], [9.495, 6.38, 14.687], [6.2, 10.081, 13.806], [7.529, 3.687, 13.511], [4.796, 4.194, 14.924], [3.74, 0.739, 14.482], [1.013, 8.48, 15.507], [4.652, 2.423, 13.894], [0.054, 0.648, 16.577]]}, "structure_after_r2SCAN": {"cell_angstrom": [10.5, 10.5, 28.0], "elements": "Si Si Si O O Si O Si O O O O O Si O Si O Si O O O Si O O Si O O O O O Si Si Si O Si Si O Si O O O O Si O Si O O O O O Si Si O O O Si Si O O O Si O O Si O O O O O O O O O O Hf O Hf Hf Hf O O Hf O O O O O O Hf Hf O Hf Hf O O Hf Hf O O Hf Hf Hf O O O Hf O Hf O Hf Hf O O O O O Hf O O Hf O O O O O O O O O O Hf O O O O O Hf O O Hf O O O Hf O Ca O Mg Mg Mg O Mg Ca O Mg O O O Mg O", "tags": "0111111110000101010111011111001000110011111001111100000000010000100101112111222211211221122121221212212121112212111211221111212112112221212222211111111111111111", "positions_angstrom": [[6.223, 4.49, 6.63], [6.273, 4.366, 9.703], [9.203, 2.047, 10.849], [3.292, 2.922, 12.449], [5.882, 6.362, 13.714], [1.594, 5.521, 10.73], [0.864, 5.123, 9.34], [10.153, 10.305, 12.344], [0.732, 4.992, 12.003], [4.187, 0.811, 5.98], [7.568, 8.087, 6.082], [6.368, 3.982, 8.158], [7.666, 4.291, 5.883], [4.79, 5.156, 13.678], [9.73, 7.758, 7.563], [4.673, 9.672, 13.97], [4.166, 2.169, 8.174], [7.102, 0.337, 12.636], [9.373, 4.705, 7.817], [10.234, 0.835, 11.099], [4.142, 9.112, 12.574], [3.92, 9.522, 11.032], [4.89, 8.663, 6.435], [8.869, 2.761, 12.237], [7.249, 6.9, 12.84], [5.498, 5.818, 9.811], [6.802, 7.491, 11.379], [6.982, 10.341, 11.057], [3.679, 10.112, 8.274], [10.27, 10.38, 7.29], [7.444, 0.139, 9.482], [9.988, 9.17, 8.304], [6.169, 7.696, 6.891], [6.127, 0.39, 8.455], [5.877, 7.361, 9.984], [4.107, 3.792, 11.35], [9.416, 6.224, 5.533], [9.2, 7.764, 6.028], [10.042, 3.253, 10.194], [3.073, 4.874, 10.748], [3.335, 5.843, 13.612], [10.449, 8.876, 11.578], [1.192, 8.643, 10.508], [8.571, 9.499, 8.981], [10.389, 3.931, 8.83], [4.579, 8.298, 10.224], [8.178, 1.578, 9.68], [7.656, 4.404, 10.429], [1.689, 7.131, 10.703], [8.284, 5.689, 12.699], [9.216, 4.729, 6.187], [3.746, 9.859, 6.653], [6.428, 7.874, 8.514], [5.076, 3.48, 6.025], [2.205, 9.547, 6.113], [0.645, 10.102, 5.957], [0.906, 2.618, 6.288], [0.977, 9.071, 8.924], [0.717, 1.18, 5.485], [5.149, 3.25, 10.253], [3.995, 2.358, 6.554], [5.842, 6.102, 6.592], [2.51, 2.918, 6.162], [4.596, 0.791, 8.936], [4.42, 0.511, 10.534], [0.59, 2.769, 7.908], [10.373, 3.712, 5.611], [2.336, 9.652, 10.949], [10.183, 8.895, 5.262], [8.664, -0.037, 13.028], [6.484, 1.803, 13.003], [5.282, 4.475, 12.308], [9.886, 3.864, 20.633], [6.298, 5.553, 16.632], [0.97, 4.043, 16.682], [7.835, 7.742, 14.131], [1.137, -0.27, 20.926], [6.386, 7.638, 22.023], [2.882, 2.391, 22.026], [6.386, 9.112, 20.634], [4.59, -0.039, 18.822], [9.861, 1.431, 18.221], [6.385, 1.139, 20.441], [1.059, -0.04, 18.81], [4.66, 5.212, 18.768], [4.634, 1.095, 22.398], [1.136, 1.1, 22.399], [8.268, 0.122, 18.458], [6.405, 1.488, 18.163], [9.885, 2.393, 22.026], [2.887, 9.114, 20.64], [9.996, 6.554, 18.38], [6.382, 2.39, 22.025], [1.396, 2.5, 18.02], [1.136, 6.348, 22.399], [9.889, 7.642, 22.028], [4.722, 9.208, 17.203], [2.886, 1.142, 20.44], [6.083, 0.145, 16.703], [4.635, -0.272, 20.925], [4.633, 4.976, 20.919], [1.03, 9.021, 17.184], [6.389, 6.388, 20.436], [8.207, 4.308, 14.938], [8.131, 1.095, 22.397], [1.682, 0.778, 15.067], [9.893, 5.414, 16.76], [2.904, 1.269, 18.382], [8.136, 6.345, 22.392], [1.135, 4.981, 20.923], [6.227, 6.535, 18.363], [1.132, 3.542, 22.452], [9.809, 2.856, 16.698], [2.908, 5.293, 16.673], [4.415, 2.452, 18.029], [4.634, 3.536, 22.447], [2.418, 6.738, 15.195], [1.131, 5.149, 18.682], [9.892, 1.144, 20.442], [2.886, 7.64, 22.026], [2.907, 7.896, 16.883], [1.75, 2.71, 15.099], [2.769, -0.022, 16.736], [1.102, 5.248, 14.877], [8.134, 3.537, 22.448], [8.104, 5.57, 18.701], [9.888, 9.114, 20.639], [9.632, 8.188, 17.302], [8.186, 2.634, 18.568], [6.385, 3.862, 20.634], [2.935, 6.477, 18.384], [4.595, 7.758, 18.658], [4.637, 6.343, 22.392], [2.884, 6.391, 20.439], [9.896, 6.394, 20.44], [6.507, 2.851, 16.708], [8.134, 4.976, 20.921], [4.605, 8.511, 15.112], [2.882, 3.864, 20.637], [8.135, -0.274, 20.926], [4.638, 8.785, 22.45], [8.134, 8.786, 22.451], [1.138, 8.79, 22.456], [8.082, 4.05, 16.864], [6.547, 8.124, 17.09], [8.163, 9.627, 16.304], [1.216, 7.665, 18.684], [4.859, 4.045, 16.824], [6.359, 7.186, 15.396], [9.272, 4.647, 11.46], [0.748, 0.157, 13.472], [1.858, 4.066, 13.437], [9.569, 6.193, 14.572], [6.252, 9.929, 13.699], [7.488, 3.548, 13.306], [4.818, 3.965, 14.761], [3.779, 0.506, 14.332], [1.007, 8.096, 15.238], [4.664, 2.204, 13.748], [0.084, 0.257, 16.37]]}, "run_times": ["melt and quench of 2 cells with the learned potential PET-MAD, 64 runs (160 atoms): 2,763 to 6,867 s each on 4 vCPUs (AMD EPYC).", "r²SCAN relaxation, 128 runs (160 atoms): 96 to 1,149 s each on 16 vCPUs (AMD EPYC, Intel Xeon).", "HSE06 single point, 4 runs (160 atoms): 396 to 776 s each on 16 vCPUs (AMD EPYC, Intel Xeon)."]}